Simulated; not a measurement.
{"formula": "ZnCrTi(PO4)3", "space_group": "R3c", "property": "dielectric response", "method": {"name": "r²SCAN+U (U = 1 eV on Cr and 1.4 eV on Ti) finite displacements for the vibrations and the Born charges, by forces and Berry phases, and HSE06 perturbation theory for the electronic permittivity, at 0 K, in its magnetic order", "program": "dft", "known_error": "In our tests of this method on magnetic insulators in which HSE06 gave a value, most of them with a U, the electronic permittivity was typically 5% from the measured one (12 crystals, whose mean errors reached 10%), and the static one typically 7% (15, many measured at room temperature, whose mean errors reached 21%)."}, "notes": ["Perturbation theory here doesn't take r²SCAN with spin, so the electronic permittivity is HSE06's, on the same structure.", "The indices and the reflectance, at normal incidence, hold well below the gap and above the vibrations, and the polarisability is by Clausius and Mossotti's relation. A single permittivity is a mean over directions, and the single index and the reflectance follow from the mean electronic permittivity. The principal indices are listed lowest first, and the birefringence is their spread.", "Tensors have x along a and y in the plane of a and b, and a Born tensor is that of the atom at its site's listed position, with a row for each direction of the field. An element's sites are numbered in the structure's order.", "The listed frequencies are harmonic, at Γ and transverse, with each degenerate set given once. Stability away from Γ wasn't calculated.", "The static permittivity is for a cell that keeps its shape, so it leaves out any part from a piezoelectric strain.", "The remaining notes are on the crystal's structure and ground state.", "In our tests on oxides, the gap in r²SCAN with a U missed measured ones by 0.5 eV on average, and was about as often too wide as too narrow.", "r²SCAN+U can choose the wrong magnetic order, or give one to a crystal that really has none."], "caution": "The crystal's structure or ground state is in some doubt; see the notes after the results.", "structure": {"cell": {"a": 8.516, "c": 20.511}, "sites": [["Zn", "6a", 0, 0, 0.0003], ["Cr", "6a", 0, 0, 0.1399], ["Ti", "6a", 0, 0, 0.3549], ["P", "18b", 0.0003, 0.2936, 0.2476], ["O", "18b", 0.0051, 0.1925, 0.3093], ["O", "18b", 0.0209, 0.1835, 0.9232], ["O", "18b", 0.1412, 0.4685, 0.8537], ["O", "18b", 0.1668, 0.4852, 0.2417]], "relaxed_in": "r²SCAN+U (U = 1 eV on Cr and 1.4 eV on Ti)", "starting_structure": "a calculated one from the Materials Project"}, "values": {"static_permittivity": 10.6, "electronic_permittivity": 3.24, "ionic_permittivity": 7.39, "refractive_index": 1.8, "principal_refractive_indices": [1.794, 1.794, 1.813], "birefringence": 0.019, "reflectance_below_the_gap": 0.082, "electronic_polarisability_Å3_per_formula_unit": 21.9, "static_permittivity_tensor": [[11.3, 0, 0], [0, 11.3, 0], [0, 0, 9.29]], "electronic_permittivity_tensor": [[3.22, 0, 0], [0, 3.22, 0], [0, 0, 3.29]], "born_charges_e": [{"site": "Zn", "mean": 2.57, "tensor": [[2.25, 0.14, 0], [-0.14, 2.25, 0], [0, 0, 3.19]]}, {"site": "Cr", "mean": 3.56, "tensor": [[3.47, 0.1, 0], [-0.1, 3.47, 0], [0, 0, 3.75]]}, {"site": "Ti", "mean": 5.5, "tensor": [[5.53, -0.24, 0], [0.24, 5.53, 0], [0, 0, 5.43]]}, {"site": "P", "mean": 4.34, "tensor": [[4.57, -0.26, 0.1], [-0.29, 4.69, -0.6], [0.8, -0.05, 3.75]]}, {"site": "O1", "mean": -2.19, "tensor": [[-1.59, 1.04, -0.94], [0.91, -2.66, 1.54], [-0.86, 1.35, -2.33]]}, {"site": "O2", "mean": -2.21, "tensor": [[-1.44, 0.8, 0.08], [0.99, -3.31, -0.37], [0.3, -0.65, -1.87]]}, {"site": "O3", "mean": -1.83, "tensor": [[-1.34, -0.57, 0.53], [-0.5, -2.03, 0.89], [0.58, 0.82, -2.1]]}, {"site": "O4", "mean": -1.98, "tensor": [[-1.39, -0.77, -0.04], [-0.89, -2.99, -0.03], [-0.26, -0.33, -1.57]]}], "infrared_active_frequencies_cm-1": [84, 94, 102, 109, 146, 154, 179, 188, 191, 205, 215, 224, 238, 247, 258, 269, 274, 276, 290, 319, 343, 350, 365, 381, 385, 395, 442, 447, 454, 464, 487, 531, 534, 546, 555, 565, 581, 641, 665, 680, 918, 926, 972, 985, 993, 1010, 1018, 1049, 1092, 1153, 1159, 1211], "permittivity_that_each_adds": [0.13, 0.93, 0.27, 0.15, 0.01, 0.09, 0.1, 0.09, 0.0, 0.6, 0.09, 0.08, 0.04, 0.1, 0.02, 0.11, 0.02, 0.01, 0.22, 0.14, 0.53, 0.17, 0.63, 0.26, 0.77, 0.61, 0.02, 0.0, 0.0, 0.01, 0.0, 0.0, 0.0, 0.02, 0.0, 0.01, 0.02, 0.09, 0.01, 0.0, 0.34, 0.03, 0.1, 0.31, 0.04, 0.01, 0.02, 0.01, 0.0, 0.03, 0.05, 0.1], "other_optical_frequencies_cm-1": [99, 129, 180, 194, 263, 268, 300, 379, 395, 436, 486, 544, 557, 706, 1024, 1080, 1155, 1248], "highest_polar_longitudinal_frequency_cm-1": 1287}, "ground_state": {"method": "r²SCAN+U", "program": "dft", "energy_above_hull_meV_per_atom": 8, "magnetic_order": "ferromagnetic", "kind_of_order_is_decided_in_this_method": false}, "notes_on_the_results": {"notes": ["Of the 7.39 that the ions add to the mean permittivity, 0.93 comes from the vibration at 94 cm⁻¹ (kinetic energy 62% Zn and 29% O), 0.77 from that at 385 cm⁻¹ (51% O, 33% Cr and 11% Ti) and 0.63 from that at 365 cm⁻¹ (71% O and 15% Cr). The lowest vibration that adds 0.1 or more is at 84 cm⁻¹ (90% Zn), and adds 0.13. The polar vibrations' mean frequency, weighted by what each adds and taken over inverse squares, is 183 cm⁻¹.", "The lowest optical vibration's kinetic energy is 90% Zn, and the highest one's 66% O and 34% P.", "For comparison, the crystal was relaxed again and calculated wholly in PBEsol, with a U of 2.8 eV on Cr. Its volume there is the same. Its gap on the k-mesh is then 2.21 eV. That gives a mean electronic permittivity of 3.81 and a static one of 11.8, with the lowest vibration at 82 cm⁻¹. That relaxation, and any run in PBEsol with phonons or Berry phases, count in this record's times, but not in its values.", "The remaining notes are on the crystal's structure and ground state.", "The magnetic order is undecided, since the lowest states are too close to rank with confidence.", "The gap depends on the order: in r²SCAN+U and on the same k-points, another state, with opposed spins and no net moment, has a gap that is 0.08 eV wider."]}, "run_times": {"this_property": ["r²SCAN+U finite-difference Γ-point phonons with their ground state (36 atoms, 50 k-points, spin-polarised): 16 min on 16 vCPUs (Intel Xeon).", "r²SCAN+U single point with Berry-phase polarisation, 37 runs (36 atoms, 4×4×4 k-mesh, spin-polarised): 27 s to 1.9 min each on 16 vCPUs, summing to 45 min.", "HSE06 single point (36 atoms, 16 k-points, spin-polarised): 2.0 min on 16 vCPUs (Intel Xeon).", "HSE06 DFPT permittivity and Born charges with their ground state (36 atoms, 16 k-points, further k-points of its own for the field's response, spin-polarised): 14 min on 32 vCPUs (Intel Xeon).", "PBEsol+U single point (36 atoms, 3×3×3 k-mesh, spin-polarised): 61 s on 4 vCPUs (Intel Xeon).", "PBEsol+U single point (36 atoms, 98 k-points, spin-polarised): 34 s on 16 vCPUs (Intel Xeon).", "PBEsol+U relaxation (36 atoms, 3×3×3 k-mesh, spin-polarised, 6 steps): 14 s on 16 vCPUs (AMD EPYC).", "PBEsol+U single point with band energies, 2 runs (36 atoms, 98 k-points, spin-polarised): 32 s (bands at 20 k-points) and 45 s (bands at 36 k-points) on 16 vCPUs.", "PBEsol+U DFPT Γ-point phonons, permittivity and Born charges with their ground state (36 atoms, 50 k-points, further k-points of its own for the field's response, spin-polarised): 4.2 min on 16 vCPUs (AMD EPYC).", "Together these used 26 vCPU-hours."]}}